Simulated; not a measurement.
{"formula": "LuWO4", "space_group": "P2/c", "property": "thermal expansion", "method": {"name": "the quasi-harmonic approximation to first order (Grüneisen's relation), by finite displacements in r²SCAN+U", "program": "The DFT code for the forces and stresses, with our own scripts for the phonons and their sums", "known_error": "In our test of r²SCAN on 31 insulators without moments, mostly simple and all bonded in three dimensions, the mean coefficient near 300 K was typically 9% from the measured one, and nine in ten were within 20%, while the seven whose axes were compared, all uniaxial, were typically 1 × 10⁻⁶/K off along an axis and 4 at worst, which a crystal that expands more may exceed."}, "notes": ["The phonons are frozen waves at 2 special wavevectors, in supercells of up to 48 atoms, with the crystal pulled and pushed by up to 0.8%.", "The modes and the stiffness are kept as at 0 K, so above 300 K a real crystal's coefficient usually rises further than these do.", "The full quasi-harmonic approximation, which lets the crystal soften as it swells and here, as a simplification, takes each frequency as a straight line in the strain, tends to overshoot in insulators.", "The listed modes are at the volume of 0 K, and their Grüneisen parameters are for pressure from all sides. A single mode's is less sure than a group's, above all at a low frequency.", "Left out are defects, melting and other changes of phase, and any anharmonicity beyond the modes' shift with strain.", "The spins are held in their order of 0 K at every temperature, so the change of volume as that order is lost, as in Invar, is left out too, as is their heat capacity.", "Heat's excitation of an ion's low-lying d or f levels isn't calculated, so where such levels are unequally filled the axes can be far off.", "A mean coefficient is over the directions, and at one temperature unless a range is named. The bulk moduli are Reuss's bound. Those at 0 and 300 K are the static lattice's at those temperatures' volumes, so they have only the softening that comes from swelling. The modes are grouped by frequency, and their Grüneisen parameters are weighted by heat capacity. Those, the thermal pressures and any compliances are at the volume of 0 K with zero-point motion, and the mean coefficient is the thermal pressure over three times the modulus there.", "Wavevectors q are in the reciprocal axes of the conventional cell.", "The values leave out spin–orbit coupling.", "The remaining notes are on the crystal's structure and ground state.", "The gap in r²SCAN+U may be too narrow, but a U on Mo or W can also open a gap in a crystal that is really a metal.", "The magnetic orders were compared without spin–orbit coupling, which is strong on W, and can change which is lowest.", "r²SCAN+U can choose the wrong magnetic order, or give one to a crystal that really has none.", "A U can give moments to a compound with one d electron that really has none, as it does the metal SrVO₃, and VO₂, whose ions really pair."], "caution": "The crystal's structure or ground state is in some doubt; see the notes after the results.", "values": {"mean_linear_expansion_at_300_K_1e-6_per_K": 7.0, "expansion_by_axis_at_300_K_1e-6_per_K": {"a": 2.7, "b": 12.7, "c": 4.8}, "principal_expansions_at_300_K_1e-6_per_K": [0.6, 7.6, 12.7], "mean_linear_expansion_by_temperature_1e-6_per_K": {"100 K": 3.4, "200 K": 5.8, "300 K": 7.0, "400 K": 7.6, "500 K": 8.0, "700 K": 8.3, "1000 K": 8.5, "1300 K": 8.6}, "mean_linear_expansion_from_300_to_1000_K_1e-6_per_K": 8.1, "fully_quasi_harmonic_expansion_at_300_K_1e-6_per_K": 7.3, "mean_gruneisen_parameter_at_300_K": 1.32, "mean_frequency_by_third_of_the_modes_cm-1": {"lowest": 128, "middle": 318, "highest": 621}, "gruneisen_parameter_by_third_of_the_modes": {"lowest": 1.6, "middle": 1.2, "highest": 1.0}, "part_of_mean_expansion_by_third_of_the_modes_1e-6_per_K": {"lowest": 3.4, "middle": 2.4, "highest": 1.2}, "thermal_pressure_at_300_K_MPa_per_K": 3.5, "zero_point_swelling_percent_of_volume": 0.6, "volume_at_300_K_Å3_per_atom": 11.9, "density_at_300_K_g_per_cm3": 9.84, "static_bulk_modulus_GPa": 174, "bulk_modulus_at_0_K_GPa": 169, "bulk_modulus_at_300_K_GPa": 165, "heat_capacity_at_constant_pressure_at_300_K_J_per_K_mol_atoms": 19.3, "specific_heat_at_300_K_J_per_g_K": 0.273, "calculated_wavevectors": [{"at": "q = (0, 1/4, 1/4)", "percent_of_zone": 50.0, "modes_as_cm-1_and_gruneisen_parameter": [[58, 1.5], [62, 1.6], [94, 2.2], [106, 1.4], [110, 1.4], [121, 1.8], [130, 2.8], [137, 0.9], [157, 2.1], [163, 2.0], [180, 0.77], [192, 0.9], [208, -0.82], [241, 2.26], [253, 0.76], [259, 2.56], [284, 1.52], [296, 1.37], [321, 1.24], [343, 2.28], [363, 0.67], [396, 1.04], [401, 0.84], [428, 1.45], [453, 1.12], [473, 0.95], [484, 0.51], [500, 0.7], [560, 1.32], [613, 1.24], [663, 1.1], [670, 1.08], [702, 1.15], [719, 1.05], [810, 0.88], [817, 0.84]]}, {"at": "q = (1/2, 1/4, −1/4)", "percent_of_zone": 50.0, "modes_as_cm-1_and_gruneisen_parameter": [[88, 0.8], [90, 1.2], [96, 2.2], [101, 1.3], [107, 1.1], [114, 1.5], [123, 1.8], [138, 1.2], [160, 2.7], [171, 2.26], [186, 1.07], [188, 0.67], [222, 0.1], [239, 1.39], [251, 0.03], [282, 2.17], [292, 1.79], [299, 1.96], [331, 1.47], [341, 2.33], [361, 1.02], [394, 0.7], [405, 0.85], [426, 1.11], [440, 1.01], [459, 1.33], [492, 0.46], [504, 0.58], [587, 1.28], [601, 1.21], [619, 1.26], [649, 1.07], [674, 1.23], [782, 0.85], [805, 0.9], [818, 0.9]]}]}, "structure": {"cell": {"a": 5.07, "b": 5.38, "c": 5.214, "beta": 96.29}, "sites": [["Lu", "2e", 0, 0.2348, 0.25], ["W", "2f", 0.5, 0.6978, 0.25], ["O", "4g", 0.2422, 0.0838, 0.6012], ["O", "4g", 0.2625, 0.4353, 0.9851]], "relaxed_in": "r²SCAN+U (U = 3 eV on W)", "starting_structure": "a calculated one from the Materials Project"}, "ground_state": {"method": "r²SCAN+U", "program": "dft", "energy_above_hull_meV_per_atom": 9, "magnetic_order": "antiferromagnetic"}, "notes_on_the_results": {"notes": ["As a check, a set that samples the zone more coarsely (4 special wavevectors, in supercells of up to 24 atoms) gives a mean coefficient of 6.9 × 10⁻⁶/K and a mean Grüneisen parameter of 1.31, both at 300 K. In one direction the two sets' coefficients differ by up to 0.7 × 10⁻⁶/K. Both sets were chosen from the lattice alone, since none of the learned potentials could guide the choice.", "In the coarser set of wavevectors, the Grüneisen parameters of the groups of modes differ by up to 0.09, and their mean frequencies by up to 2%.", "Modes with a negative Grüneisen parameter cancel 1% of what the rest adds to the mean coefficient. In the coarser set that share is 1%.", "In so low a symmetry the expansion's principal directions needn't be the cell's axes. That of the lowest coefficient lies at 33° to a, 90° to b and 51° to c, and that of the highest at 90° to a, 0° to b and 90° to c. At the rate that holds at 300 K, β changes by −0.38° for each 1000 K.", "In DFT the crystal has no imaginary mode at the wavevectors that were calculated for these numbers, at the volume that it has at rest. But in the learned potential PET-OMat, which relaxes the structure in place of DFT, the crystal has an imaginary mode of 44i cm⁻¹ at rest or under a slight strain. None of the distortions that DFT tried, which a separate search in learned potentials chose and which were frozen in with nothing relaxed, lowers its energy by as much as 0.3 meV per atom. If it has a very soft mode after all, so few wavevectors miss what that adds.", "A separate calculation of its harmonic spectrum, by frozen waves, found no imaginary mode at its own wavevectors.", "The remaining notes are on the crystal's structure and ground state.", "Learned potentials relaxed some other structures of this formula and put them higher, and DFT didn't calculate them, so one may still be lower.", "A U works against bonds between atoms of Mo or W, and favours moments in their place. In this crystal, atoms of Mo or W have moments, and their polyhedra share edges or faces. Not all such neighbours really bond. But if these do, their moments, their couplings and the gap may be false, and a form with shorter bonds may be more stable. An oxide may also seem much more stable than it is: of 36 with such moments, the U lowered the energy above the hull in 28, and by over 100 meV per atom in 11."]}, "run_times": {"this_property": ["The learned potential PET-OMat, relaxation, and quasi-harmonic phonons in supercells (12-atom unit cell): 2.4 min on 4 vCPUs (AMD EPYC).", "The learned potential PET-OMat, search for soft phonons and shears in small supercells, with nothing relaxed (12-atom unit cell, 8 irreducible q-points): 24 s on 4 vCPUs (AMD EPYC).", "The learned potential PET-MAD, search for soft phonons and shears in small supercells, with nothing relaxed (12-atom unit cell, 8 irreducible q-points): 31 s on 4 vCPUs (AMD EPYC).", "r²SCAN+U single point (24 atoms, 144 k-points, spin-polarised): 44 s on 16 vCPUs (AMD EPYC).", "r²SCAN+U single point, 587 runs (spin-polarised): from 17 s (12 atoms, 280 k-points) to 7.3 min (48 atoms, 48 k-points) on 16 vCPUs, summing to 19 h.", "r²SCAN+U single point, 48 runs (12 atoms, 150 k-points, spin-polarised): 20 to 93 s each on 4 vCPUs, summing to 43 min.", "Together these used 306 vCPU-hours."]}}